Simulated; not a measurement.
{"formula": "CrRu6Al5", "space_group": "Cmmm", "property": "Bader charges", "method": {"name": "r²SCAN, with Bader's analysis of the density", "program": "our DFT code", "known_error": "In our tests on over 100 crystals, our DFT code's and VASP's mean charges of an element differed by 0.01 e in the median, and by about 0.3 e at most, in perchlorates, where our DFT code's match a calculation with all the electrons."}, "notes": ["Sites are numbered by element in the order of the structure's list, and are given only where an element's atoms differ by 0.05 e or more.", "A Bader charge is not an oxidation state: in a salt it's usually smaller, and in an alloy it also counts how the atoms share the space.", "Our own script averages the atoms' charges, and gives any maximum of the density on a bond between two like atoms of a non-metal or metalloid to those atoms.", "Electrons between the atoms, as in an electride, count as an atom's unless the density has a maximum there.", "The remaining notes are on the crystal's structure and ground state.", "r²SCAN puts the magnetic metals Cr, Fe and Co too low in energy beside many of their compounds, so one that has been made can seem unstable, most of all where that element is among its competing phases."], "structure": {"cell": {"a": 4.203, "b": 12.605, "c": 5.954}, "sites": [["Cr", "2a", 0, 0, 0], ["Ru", "4l", 0, 0.5, 0.2453], ["Ru", "8n", 0, 0.1642, 0.2486], ["Al", "2d", 0, 0, 0.5], ["Al", "4i", 0, 0.3322, 0], ["Al", "4j", 0, 0.334, 0.5]], "relaxed_in": "r²SCAN", "starting_structure": "a calculated one from the Alexandria database"}, "values": {"mean_charges_e": {"Cr": 0.9, "Ru": -1.88, "Al": 2.07}, "charges_of_unlike_sites_e": {"Ru1": -1.72, "Ru2": -1.95}, "mean_basin_volumes_Å3": {"Cr": 9.4, "Ru": 20.6, "Al": 4.9}}, "ground_state": {"method": "r²SCAN", "program": "our DFT code", "energy_above_hull_meV_per_atom": 2, "magnetic_order": "none"}, "run_times": {"this_property": ["Our DFT code, r²SCAN single point with Bader charges (12 atoms, 540 k-points): 36 s on 4 vCPUs (AMD EPYC)."]}}